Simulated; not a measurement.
{"formula": "PbAlO(BO3)", "space_group": "Pnma", "property": "the elastic constants, and the bulk, shear and Young's moduli", "method": {"name": "small strains, starting from the crystal as relaxed in PBE", "program": "our DFT code", "run_in": "PBE", "as_run": ["Our DFT code strained the relaxed crystal, in PBE."], "by_quantity": ["bulk modulus: PBE, Hill's mean"], "in_general": "The cell is strained slightly along each independent direction, its atoms are relaxed, and the elastic constants are read from the stresses, in the ground state's own method and magnetic order. The moduli are Hill's means for a dense polycrystal at 0 K. They say how a perfect crystal gives at first, and nothing of when it yields or breaks. Our DFT code, VASP or ABINIT gives the forces and stresses, and our own scripts fit the constants to them. Outside our DFT code they also relax the atoms, and they correct VASP's stress for its cutoff."}, "notes": ["Our DFT code strained the relaxed crystal, in PBE."], "caution": "Some of these results are doubtful; see the notes after them.", "values": {"bulk_modulus_in_GPa": 71, "shear_modulus_in_GPa": 43, "Young's_modulus_in_GPa": 108}, "structure": {"cell": {"a": 7.161, "b": 5.824, "c": 8.115}, "sites": [["Pb", "4c", 0.0753, 0.25, 0.3613], ["Al", "4a", 0, 0, 0], ["B", "4c", 0.271, 0.25, 0.7565], ["O", "4c", 0.1644, 0.25, 0.899], ["O", "4c", 0.4055, 0.25, 0.3887], ["O", "8d", 0.1731, 0.5451, 0.1836]], "relaxed_in": "PBE", "starting_structure": "a measured one from the Crystallography Open Database"}, "notes_on_the_results": {"notes": ["Elastic constants in GPa (atoms relaxed under strains of about 1%, x along a and y in the plane of a and b): C₁₁ = 68.1, C₁₂ = 30.9, C₁₃ = 70.3, C₂₂ = 211, C₂₃ = 59.6, C₃₃ = 126, C₄₄ = 75.7, C₅₅ = 65.7, C₆₆ = 51.9.", "A polycrystal, by Hill's mean: bulk modulus 70.8 GPa, shear modulus 43.4 GPa, Young's modulus 108 GPa, Poisson's ratio 0.25. The crystal is so anisotropic that the mean is only a rough guide, since Reuss's and Voigt's bounds put the shear modulus between 31.8 and 55.0 GPa."]}, "run_times": {"this_calculation": ["Our DFT code, PBE relaxation in a fixed cell for the elastic constants, 7 runs (28 atoms, 60 k-points): from 8 s (2 steps) to 25 s (5 steps) on 16 vCPUs, summing to 2.0 min."]}}